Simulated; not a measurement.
{"formula": "Cs3In2PuBr9", "space_group": "C2/m", "property": "magnetic ground state among collinear orders", "method": {"name": "r²SCAN+rVV10", "program": "dft", "known_error": "On compounds of Ce, Yb and the actinides in our tests, it told rightly whether a magnet has a net moment or is an antiferromagnet in 29 of 41, and gave moments to 30 of 43 that have no magnetic order."}, "notes": ["The moments are spins alone, and a site's is that within a sphere whose radius is about 0.4 of its atom's shortest bond.", "The values with spin–orbit coupling rest on a further run, with no atom moved and the spins started along c. All the others leave it out. A small change in an actinide's spin doesn't show that the coupling matters little.", "A partly filled 5f shell has several states in r²SCAN, and a calculation can end in one that is up to 0.1 eV per atom above the lowest, with another gap and another ranking of the magnetic orders. In our tests, r²SCAN's volumes for metals with moments on plutonium ran from 6% too small to 10% too large. An order of the 5f electrons can distort a crystal far more here than it really does: in our tests it strained a cubic one by 3.5%.", "The moments on plutonium are the spins alone, without the orbital moment, which opposes the spin and is usually as large or larger. The real moments on plutonium, and their order, may be quite different, and in many such metals they vanish. With five 5f electrons plutonium's real moment is about 1 μB at most, and with six it is zero, so a larger spin here doesn't mean a larger real moment.", "DFT can miss strong correlation in the 5f bands of plutonium, so the real states at the Fermi level may be quite different.", "Without a U, r²SCAN+rVV10 can turn an insulating oxide or halide with moments into a metal.", "r²SCAN+rVV10 can give a metal moments that are too large, or that the real one lacks, and can choose the wrong order."], "caution": "Some of these results are doubtful; see the notes after them.", "values": {"magnetic_order": "antiferromagnetic", "kind_of_order_is_decided_in_this_method": false, "net_moment_μB_per_formula_unit": 0.0, "site_moments_μB": {"Pu": [4.83, -4.83]}, "with_spin_orbit": {"sizes_of_spin_moments_μB": {"Pu": 4.64}}, "without_it_on_the_same_k_points": {"sizes_of_spin_moments_μB": {"Pu": 4.83}}, "list_of_orders": [{"order": "spins opposed in all of the Pu–Pu pairs at 7.95 Å and all at 10.41 Å", "energy_meV_per_magnetic_atom": -1.0}, {"order": "the ground state's order (spins opposed in all of the Pu–Pu pairs at 7.95 Å and none at 10.41 Å)", "energy_meV_per_magnetic_atom": -0.8}, {"order": "parallel spins", "energy_meV_per_magnetic_atom": 0}, {"order": "spins opposed in none of the Pu–Pu pairs at 7.95 Å and all at 10.41 Å", "energy_meV_per_magnetic_atom": 0.5}]}, "structure": {"cell": {"a": 13.682, "b": 8.082, "c": 10.407, "beta": 90.7}, "sites": [["Cs", "2a", 0, 0, 0], ["Cs", "4i", 0.3231, 0, 0.293], ["In", "4i", 0.3331, 0, 0.8374], ["Pu", "2c", 0, 0, 0.5], ["Br", "2b", 0, 0.5, 0], ["Br", "4e", 0.25, 0.25, 0], ["Br", "4i", 0.1959, 0, 0.5984], ["Br", "8j", 0.0507, 0.2397, 0.3095]], "relaxed_in": "r²SCAN+rVV10", "starting_structure": "a calculated one from the Alexandria database"}, "ground_state": {"method": "r²SCAN+rVV10", "program": "dft", "energy_above_hull_meV_per_atom": 56}, "notes_on_the_results": {"notes": ["By their coarse meshes of k-points, the list's energies can be several meV off.", "The crystal's relaxation began in space group P-3m1 with 15 atoms in the primitive cell, and didn't keep that symmetry.", "The magnetic order is undecided, since the lowest states are too close to rank with confidence. One of them has a net moment of 5.1 μB per formula unit, and the values are for another. Spins are opposed in all of the Pu–Pu pairs at 7.95 Å and in none at 8.08 Å. The spins form alternating (100) layers, 6.8 Å apart. With its spins parallel, the net moment is 5.09 μB per formula unit, which counts the spin outside the spheres too. The spins lie 7.9 Å or more apart and hardly couple, so they would be paramagnetic at all but the lowest temperatures.", "This is the lowest state found from 14 collinear starts. The list's distances and energies, per Pu, are from rougher runs with fewer k-points, on one structure close to the final one. With the two compared states relaxed and with the full k-points, this state lies 0.8 meV per Pu below parallel spins. The order that is lowest in the list has no final run to set against this one, so the pattern of the opposed spins is in doubt.", "The states in the list of orders may have different fillings of the f orbitals, and much of their differences in energy may not be a coupling of the spins.", "Parallel spins gain 297 meV per Pu on leaving the crystal's symmetry, under which the electrons share a degenerate level's orbitals equally. That comes from filling some of those orbitals rather than others, together with the distortion, and mostly from the filling if the atoms hardly move. The comparison of the orders allows for it.", "Spin–orbit coupling, which the search of orders leaves out, splits an f shell's levels by itself, so the real crystal may gain nothing by distorting."]}}